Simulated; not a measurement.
{"formula": "ZrIrZnAl", "space_group": "F-43m", "property": "band gap", "method": {"name": "HSE06, without phonons or spin–orbit coupling, but for the values that name the coupling", "program": "dft", "known_error": "In our tests on nine compounds of Pd, Pt or Ir without moments, none an oxide, fluoride or chloride, HSE06 missed the measured gap by 0.3 eV on average, either way."}, "notes": ["In our tests on eight semiconductors of Ru or Ir, HSE06's gaps were 0.3 eV wider than measured on average, and r²SCAN's were the nearer in six.", "The change that spin–orbit coupling makes to the gap is from HSE06 made self-consistent with it."], "structure": {"cell": {"a": 6.339}, "sites": [["Zr", "4a", 0, 0, 0], ["Ir", "4c", 0.25, 0.25, 0.25], ["Zn", "4d", 0.75, 0.75, 0.75], ["Al", "4b", 0.5, 0.5, 0.5]], "relaxed_in": "r²SCAN", "starting_structure": "a calculated one from the Alexandria database"}, "values": {"band_gap_eV": 0.37, "gap_type": "indirect", "valence_top_at": "L", "conduction_bottom_at": "X", "least_direct_gap_eV": 1.34, "least_direct_gap_at": "L", "band_gap_with_spin_orbit_eV": 0.42, "least_direct_gap_with_spin_orbit_eV": 1.32}, "ground_state": {"method": "r²SCAN", "program": "dft", "energy_above_hull_meV_per_atom": 75, "band_gap_eV": 0.12, "band_gap_with_spin_orbit_eV": 0.15, "magnetic_order": "none"}, "run_times": {"this_property": ["HSE06 single point with band energies (4 atoms, 6×6×6 k-mesh, bands at 1 k-point): 9 s on 16 vCPUs (AMD EPYC).", "HSE06 single point (4 atoms, 4×4×4 k-mesh): 5 s on 16 vCPUs (AMD EPYC).", "HSE06+SOC single point (4 atoms, 4×4×4 k-mesh): 15 s on 16 vCPUs (AMD EPYC).", "Together these used 7.7 vCPU-minutes."]}}